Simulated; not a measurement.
{"material": "amorphous Al₀.₆Y₀.₄O₁.₂₉N₀.₁₄ on GaN", "family": "amorphous insulators on GaN and silicon carbide", "design": {"channel": "GaN", "host": "Al", "guest": "Y", "share": 0.4, "nitrogen": 0.1}, "what": "one periodic stack of amorphous Al₀.₆Y₀.₄O₁.₂₉N₀.₁₄ and GaN(0001), with two interfaces", "formula": "Al30Ga120Y20H18N128O72", "method": "Quenched from the melt with the learned potential PET-MAD, and partly relaxed in r²SCAN with the channel's inner planes held. The barriers use this stack's line-up, HSE06 edges for the channel, and dielectric-dependent PBE0 edges for the vibrating glass. The channel is two mirrored halves, whose backs are capped with hydrogen and face each other across a gap.", "check_against_measurements": {"summary": "Barriers for holes were compared with 18 photoemission values from three groups, mostly of simple oxides on GaN. A change of insulator within one group's values was 0.63 eV off, against 1.03 eV for predicting no change, but among the metal oxides alone it was hardly better than predicting no change. Barriers for electrons failed the same check (1.6 eV off, no better than no change), and oxynitrides, the interface's own dipole and the other properties are unchecked.", "properties": {"barrier for holes": {"bar": "missed, with an error in a change of 0.63 eV, where 0.5 was allowed and predicting no change gives 1.03", "least_change_taken_as_resolved": "0.65 eV"}}, "failed": {"barrier for electrons": "an error in a change of 1.63 eV, against a bar of 0.50 and 1.60 for predicting no change"}}, "known_limit": "Against 12 measured cases on GaN and SiC, ten of this method's conduction edges were within about 0.8 eV, as often high as low. MgO's was about 3 eV too low, and that of an oxide of Al and Ti 1.5 eV too high. So a change in the barrier for electrons between insulators was no better than predicting none.", "caveats": ["By our own rule, a cell is partly crystallised if its cations' strongest Bragg peak is over half a perfect crystal's. Glassy ones have 0.15 to 0.4 of it, and some lie between.", "The hybrid's gaps of these glasses can miss those of real films by about 2 eV either way. Silica's is 9.9 eV against a measured 8.9 (Afanas'ev and Stesmans, 2000), and MgO's barriers on GaN are 2.3 eV for holes and 0.1 for electrons, against a measured 1.2 and 2.8 (Supardan and colleagues, 2019)."], "against_photoemission": "This very pair wasn't compared. In the check's Al₂O₃ on GaN, the insulator's conduction edge over the channel's valence edge is 0.13 eV above the median of 3 series of measurements (whose values span 0.8 eV), and the barrier for holes is within 0.1 eV of the median of 2 series of measurements (whose values span 0.8 eV). In the check's Al₀.₆₄Ti₀.₃₆O₁.₆₈ on GaN, the insulator's conduction edge over the channel's valence edge is 1.55 eV above one group's measured value, and the barrier for holes is 0.66 eV above one group's measured value. Nitrogen moves the valence edge, and this design may miss by another amount.", "quench_ps": 13.8, "partly_crystallised": false, "strongest_bragg_peak_of_the_cations": 0.187, "barriers_ev": {"electrons": 1.996, "holes": 0.571}, "r2scan_gap_at_one_k_point_ev": 1.449, "largest_force_left_ev_angstrom": 0.067, "structure_from_learned_potential": {"lattice_angstrom": [[9.567, 5.524, 0.0], [-9.567, 5.524, 0.0], [0.0, 0.0, 47.142]], "sites_fractional": [["Ga", 0.9988, 0.4999, 0.5959], ["Ga", 0.1609, 0.8275, 0.595], ["Ga", 0.9934, 0.9952, 0.5958], ["Ga", 0.163, 0.3304, 0.5947], ["Ga", 0.3315, 0.6673, 0.5959], ["Ga", 0.325, 0.1584, 0.5957], ["Ga", 0.5007, 0.4941, 0.5957], ["Ga", 0.6652, 0.8283, 0.5937], ["Ga", 0.502, 0.0033, 0.5934], ["Ga", 0.6666, 0.3309, 0.5957], ["Ga", 0.8318, 0.6653, 0.5916], ["Ga", 0.8308, 0.1681, 0.593], ["N", 0.1651, 0.6637, 0.5819], ["N", 0.33, 0.9951, 0.5819], ["N", 0.1616, 0.1613, 0.5819], ["N", 0.3343, 0.5007, 0.5826], ["N", 0.4986, 0.8322, 0.582], ["N", 0.4959, 0.3245, 0.5824], ["N", 0.6617, 0.6613, 0.5803], ["N", 0.8299, 0.999, 0.5815], ["N", 0.6656, 0.1683, 0.5799], ["N", 0.8318, 0.4966, 0.5815], ["N", 0.9995, 0.834, 0.5806], ["N", 0.9986, 0.3349, 0.5805], ["Ga", 0.1665, 0.666, 0.5402], ["Ga", 0.3327, 0.9996, 0.5402], ["Ga", 0.166, 0.1658, 0.5403], ["Ga", 0.3339, 0.5004, 0.5407], ["Ga", 0.4996, 0.8328, 0.5401], ["Ga", 0.4996, 0.332, 0.5405], ["Ga", 0.6653, 0.6655, 0.5394], ["Ga", 0.8335, 0.0001, 0.5399], ["Ga", 0.6667, 0.1675, 0.5392], ["Ga", 0.8333, 0.4986, 0.5399], ["Ga", 0.0007, 0.8344, 0.5396], ["Ga", 0.0003, 0.3342, 0.5397], ["N", 0.0, 0.5, 0.5265], ["N", 0.1667, 0.8333, 0.5265], ["N", 0.0, 0.0, 0.5265], ["N", 0.1667, 0.3333, 0.5265], ["N", 0.3333, 0.6667, 0.5265], ["N", 0.3333, 0.1667, 0.5265], ["N", 0.5, 0.5, 0.5265], ["N", 0.6667, 0.8333, 0.5265], ["N", 0.5, 0.0, 0.5265], ["N", 0.6667, 0.3333, 0.5265], ["N", 0.8333, 0.6667, 0.5265], ["N", 0.8333, 0.1667, 0.5265], ["Ga", 0.0, 0.5, 0.485], ["Ga", 0.1667, 0.8333, 0.485], ["Ga", 0.0, 0.0, 0.485], ["Ga", 0.1667, 0.3333, 0.485], ["Ga", 0.3333, 0.6667, 0.485], ["Ga", 0.3333, 0.1667, 0.485], ["Ga", 0.5, 0.5, 0.485], ["Ga", 0.6667, 0.8333, 0.485], ["Ga", 0.5, 0.0, 0.485], ["Ga", 0.6667, 0.3333, 0.485], ["Ga", 0.8333, 0.6667, 0.485], ["Ga", 0.8333, 0.1667, 0.485], ["N", 0.1667, 0.6667, 0.4714], ["N", 0.3333, 1.0, 0.4714], ["N", 0.1667, 0.1667, 0.4714], ["N", 0.3333, 0.5, 0.4714], ["N", 0.5, 0.8333, 0.4714], ["N", 0.5, 0.3333, 0.4714], ["N", 0.6667, 0.6667, 0.4714], ["N", 0.8333, 1.0, 0.4714], ["N", 0.6667, 0.1667, 0.4714], ["N", 0.8333, 0.5, 0.4714], ["N", 0.0, 0.8333, 0.4714], ["N", 1.0, 0.3333, 0.4714], ["Ga", 0.1667, 0.6667, 0.4299], ["Ga", 0.3333, 1.0, 0.4299], ["Ga", 0.1667, 0.1667, 0.4299], ["Ga", 0.3333, 0.5, 0.4299], ["Ga", 0.5, 0.8333, 0.4299], ["Ga", 0.5, 0.3333, 0.4299], ["Ga", 0.6667, 0.6667, 0.4299], ["Ga", 0.8333, 1.0, 0.4299], ["Ga", 0.6667, 0.1667, 0.4299], ["Ga", 0.8333, 0.5, 0.4299], ["Ga", 0.0, 0.8333, 0.4299], ["Ga", 1.0, 0.3333, 0.4299], ["N", 0.0, 0.5, 0.4163], ["N", 0.1667, 0.8333, 0.4163], ["N", 0.0, 0.0, 0.4163], ["N", 0.1667, 0.3333, 0.4163], ["N", 0.3333, 0.6667, 0.4163], ["N", 0.3333, 0.1667, 0.4163], ["N", 0.5, 0.5, 0.4163], ["N", 0.6667, 0.8333, 0.4163], ["N", 0.5, 0.0, 0.4163], ["N", 0.6667, 0.3333, 0.4163], ["N", 0.8333, 0.6667, 0.4163], ["N", 0.8333, 0.1667, 0.4163], ["Ga", 0.0, 0.5, 0.3748], ["Ga", 0.1667, 0.8333, 0.3748], ["Ga", 0.0, 0.0, 0.3748], ["Ga", 0.1667, 0.3333, 0.3748], ["Ga", 0.3333, 0.6667, 0.3748], ["Ga", 0.3333, 0.1667, 0.3748], ["Ga", 0.5, 0.5, 0.3748], ["Ga", 0.6667, 0.8333, 0.3748], ["Ga", 0.5, 0.0, 0.3748], ["Ga", 0.6667, 0.3333, 0.3748], ["Ga", 0.8333, 0.6667, 0.3748], ["Ga", 0.8333, 0.1667, 0.3748], ["N", 0.1667, 0.6667, 0.3612], ["N", 0.3333, 1.0, 0.3612], ["N", 0.1667, 0.1667, 0.3612], ["N", 0.3333, 0.5, 0.3612], ["N", 0.5, 0.8333, 0.3612], ["N", 0.5, 0.3333, 0.3612], ["N", 0.6667, 0.6667, 0.3612], ["N", 0.8333, 1.0, 0.3612], ["N", 0.6667, 0.1667, 0.3612], ["N", 0.8333, 0.5, 0.3612], ["N", 0.0, 0.8333, 0.3612], ["N", 1.0, 0.3333, 0.3612], ["H", 0.3333, 1.0, 0.3396], ["H", 0.1667, 0.1667, 0.3396], ["H", 0.3333, 0.5, 0.3396], ["H", 0.5, 0.8333, 0.3396], ["H", 0.6667, 0.6667, 0.3396], ["H", 0.6667, 0.1667, 0.3396], ["H", 0.8333, 0.5, 0.3396], ["H", 0.0, 0.8333, 0.3396], ["H", 1.0, 0.3333, 0.3396], ["Ga", 0.9982, 0.4956, 0.0033], ["Ga", 0.1666, 0.835, 0.0088], ["Ga", 0.0008, 0.0001, 0.9983], ["Ga", 0.1739, 0.3391, 0.9968], ["Ga", 0.3358, 0.6742, 0.001], ["Ga", 0.359, 0.1732, 0.9974], ["Ga", 0.5009, 0.511, 0.9954], ["Ga", 0.6725, 0.8423, 0.0011], ["Ga", 0.5113, 0.0226, 0.9983], ["Ga", 0.6545, 0.3188, 0.0003], ["Ga", 0.8309, 0.6621, 0.0005], ["Ga", 0.8404, 0.1724, 0.0005], ["N", 0.1652, 0.667, 0.0145], ["N", 0.335, 0.0005, 0.014], ["N", 0.1776, 0.168, 0.0088], ["N", 0.3339, 0.5054, 0.013], ["N", 0.5047, 0.8465, 0.0127], ["N", 0.5025, 0.3472, 0.0134], ["N", 0.6691, 0.672, 0.0127], ["N", 0.84, 0.004, 0.0144], ["N", 0.6769, 0.1698, 0.0162], ["N", 0.8268, 0.4923, 0.0134], ["N", 0.9984, 0.8332, 0.0138], ["N", 0.01, 0.3355, 0.0146], ["Ga", 0.167, 0.6649, 0.0565], ["Ga", 0.3363, 0.0028, 0.056], ["Ga", 0.1688, 0.1677, 0.0532], ["Ga", 0.3336, 0.4996, 0.0542], ["Ga", 0.5014, 0.8362, 0.0546], ["Ga", 0.5005, 0.3364, 0.0545], ["Ga", 0.6654, 0.6663, 0.0544], ["Ga", 0.8339, 0.0008, 0.0552], ["Ga", 0.6684, 0.1671, 0.0561], ["Ga", 0.8312, 0.498, 0.0551], ["Ga", 0.9973, 0.8336, 0.0559], ["Ga", 0.0015, 0.3322, 0.0553], ["N", 0.0, 0.5, 0.0687], ["N", 0.1667, 0.8333, 0.0687], ["N", 0.0, 0.0, 0.0687], ["N", 0.1667, 0.3333, 0.0687], ["N", 0.3333, 0.6667, 0.0687], ["N", 0.3333, 0.1667, 0.0687], ["N", 0.5, 0.5, 0.0687], ["N", 0.6667, 0.8333, 0.0687], ["N", 0.5, 0.0, 0.0687], ["N", 0.6667, 0.3333, 0.0687], ["N", 0.8333, 0.6667, 0.0687], ["N", 0.8333, 0.1667, 0.0687], ["Ga", 0.0, 0.5, 0.1102], ["Ga", 0.1667, 0.8333, 0.1102], ["Ga", 0.0, 0.0, 0.1102], ["Ga", 0.1667, 0.3333, 0.1102], ["Ga", 0.3333, 0.6667, 0.1102], ["Ga", 0.3333, 0.1667, 0.1102], ["Ga", 0.5, 0.5, 0.1102], ["Ga", 0.6667, 0.8333, 0.1102], ["Ga", 0.5, 0.0, 0.1102], ["Ga", 0.6667, 0.3333, 0.1102], ["Ga", 0.8333, 0.6667, 0.1102], ["Ga", 0.8333, 0.1667, 0.1102], ["N", 0.1667, 0.6667, 0.1238], ["N", 0.3333, 1.0, 0.1238], ["N", 0.1667, 0.1667, 0.1238], ["N", 0.3333, 0.5, 0.1238], ["N", 0.5, 0.8333, 0.1238], ["N", 0.5, 0.3333, 0.1238], ["N", 0.6667, 0.6667, 0.1238], ["N", 0.8333, 1.0, 0.1238], ["N", 0.6667, 0.1667, 0.1238], ["N", 0.8333, 0.5, 0.1238], ["N", 0.0, 0.8333, 0.1238], ["N", 1.0, 0.3333, 0.1238], ["Ga", 0.1667, 0.6667, 0.1653], ["Ga", 0.3333, 1.0, 0.1653], ["Ga", 0.1667, 0.1667, 0.1653], ["Ga", 0.3333, 0.5, 0.1653], ["Ga", 0.5, 0.8333, 0.1653], ["Ga", 0.5, 0.3333, 0.1653], ["Ga", 0.6667, 0.6667, 0.1653], ["Ga", 0.8333, 1.0, 0.1653], ["Ga", 0.6667, 0.1667, 0.1653], ["Ga", 0.8333, 0.5, 0.1653], ["Ga", 0.0, 0.8333, 0.1653], ["Ga", 1.0, 0.3333, 0.1653], ["N", 0.0, 0.5, 0.1789], ["N", 0.1667, 0.8333, 0.1789], ["N", 0.0, 0.0, 0.1789], ["N", 0.1667, 0.3333, 0.1789], ["N", 0.3333, 0.6667, 0.1789], ["N", 0.3333, 0.1667, 0.1789], ["N", 0.5, 0.5, 0.1789], ["N", 0.6667, 0.8333, 0.1789], ["N", 0.5, 0.0, 0.1789], ["N", 0.6667, 0.3333, 0.1789], ["N", 0.8333, 0.6667, 0.1789], ["N", 0.8333, 0.1667, 0.1789], ["Ga", 0.0, 0.5, 0.2204], ["Ga", 0.1667, 0.8333, 0.2204], ["Ga", 0.0, 0.0, 0.2204], ["Ga", 0.1667, 0.3333, 0.2204], ["Ga", 0.3333, 0.6667, 0.2204], ["Ga", 0.3333, 0.1667, 0.2204], ["Ga", 0.5, 0.5, 0.2204], ["Ga", 0.6667, 0.8333, 0.2204], ["Ga", 0.5, 0.0, 0.2204], ["Ga", 0.6667, 0.3333, 0.2204], ["Ga", 0.8333, 0.6667, 0.2204], ["Ga", 0.8333, 0.1667, 0.2204], ["N", 0.1667, 0.6667, 0.2339], ["N", 0.3333, 1.0, 0.2339], ["N", 0.1667, 0.1667, 0.2339], ["N", 0.3333, 0.5, 0.2339], ["N", 0.5, 0.8333, 0.2339], ["N", 0.5, 0.3333, 0.2339], ["N", 0.6667, 0.6667, 0.2339], ["N", 0.8333, 1.0, 0.2339], ["N", 0.6667, 0.1667, 0.2339], ["N", 0.8333, 0.5, 0.2339], ["N", 0.0, 0.8333, 0.2339], ["N", 1.0, 0.3333, 0.2339], ["H", 0.3333, 1.0, 0.2556], ["H", 0.1667, 0.1667, 0.2556], ["H", 0.3333, 0.5, 0.2556], ["H", 0.5, 0.8333, 0.2556], ["H", 0.6667, 0.6667, 0.2556], ["H", 0.6667, 0.1667, 0.2556], ["H", 0.8333, 0.5, 0.2556], ["H", 0.0, 0.8333, 0.2556], ["H", 1.0, 0.3333, 0.2556], ["O", 0.1198, 0.9627, 0.6825], ["O", 0.9891, 0.5711, 0.6933], ["Al", 0.9955, 0.3348, 0.947], ["Y", 0.9551, 0.7711, 0.8512], ["Y", 0.33, 0.4861, 0.6546], ["O", 0.9418, 0.0313, 0.7024], ["Al", 0.0583, 0.4508, 0.7037], ["O", 0.465, 0.3674, 0.7665], ["N", 0.5032, 0.5873, 0.7207], ["O", 0.9463, 0.9578, 0.9607], ["O", 0.5918, 0.9537, 0.7937], ["N", 0.1408, 0.3248, 0.6337], ["Al", 0.2863, 0.2241, 0.7702], ["Al", 0.0384, 0.0621, 0.8962], ["O", 0.7047, 0.3037, 0.7679], ["O", 0.4543, 0.105, 0.8142], ["Y", 0.8708, 0.7394, 0.7735], ["O", 0.997, 0.3969, 0.8578], ["Y", 0.2228, 0.4773, 0.8486], ["O", 0.1358, 0.8085, 0.8219], ["Al", 0.8956, 0.5334, 0.9438], ["O", 0.7117, 0.0531, 0.6765], ["O", 0.2145, 0.0778, 0.7915], ["O", 0.1694, 0.5455, 0.8038], ["Y", 0.5027, 0.966, 0.8849], ["O", 0.8569, 0.6489, 0.9624], ["Al", 0.8149, 0.8038, 0.6481], ["O", 0.0157, 0.6518, 0.7714], ["O", 0.492, 0.4619, 0.6342], ["O", 0.2021, 0.1425, 0.9132], ["Y", 0.1959, 0.7031, 0.6719], ["O", 0.6819, 0.6758, 0.9048], ["Al", 0.3289, 0.0958, 0.9044], ["Al", 0.5028, 0.7106, 0.9486], ["N", 0.5208, 0.1741, 0.9713], ["O", 0.7658, 0.1509, 0.7276], ["O", 0.3725, 0.0756, 0.8696], ["O", 0.2982, 0.8589, 0.7821], ["Al", 0.6667, 0.5998, 0.7091], ["O", 0.6744, 0.3247, 0.6363], ["O", 0.6703, 0.8103, 0.6333], ["Al", 0.4607, 0.8952, 0.7674], ["O", 0.5089, 0.8532, 0.7018], ["O", 0.3497, 0.7098, 0.9628], ["O", 0.0417, 0.1654, 0.8687], ["O", 0.9606, 0.9676, 0.6352], ["Al", 0.6461, 0.423, 0.7665], ["Y", 0.6979, 0.8578, 0.824], ["O", 0.124, 0.2834, 0.8194], ["N", 0.8056, 0.7377, 0.6846], ["O", 0.9978, 0.4839, 0.964], ["O", 0.2181, 0.3491, 0.7656], ["O", 0.1509, 0.813, 0.634], ["O", 0.4613, 0.5561, 0.8187], ["O", 0.4147, 0.7264, 0.7554], ["O", 0.5693, 0.8232, 0.8632], ["O", 0.8241, 0.0926, 0.8339], ["Al", 0.5901, 0.0496, 0.7092], ["O", 0.476, 0.2642, 0.9147], ["O", 0.668, 0.8571, 0.9603], ["O", 0.6464, 0.1275, 0.9117], ["O", 0.998, 0.497, 0.6366], ["Y", 0.6675, 0.4792, 0.8885], ["O", 0.5541, 0.3715, 0.8481], ["O", 0.4778, 0.0133, 0.7392], ["O", 0.3328, 0.9457, 0.9169], ["Y", 0.2413, 0.726, 0.9241], ["Y", 0.0949, 0.1457, 0.6649], ["Y", 0.7014, 0.1642, 0.8075], ["Y", 0.8828, 0.7908, 0.9271], ["O", 0.2017, 0.7479, 0.7209], ["O", 0.8758, 0.0238, 0.9123], ["Al", 0.0291, 0.6455, 0.7332], ["Y", 0.5351, 0.8628, 0.6566], ["Y", 0.5013, 0.6002, 0.7728], ["O", 0.3049, 0.3025, 0.6795], ["O", 0.1599, 0.3491, 0.9563], ["N", 0.9881, 0.2901, 0.6837], ["N", 0.4837, 0.5381, 0.9566], ["O", 0.7207, 0.6692, 0.847], ["O", 0.5791, 0.1711, 0.6841], ["O", 0.6372, 0.4533, 0.6885], ["O", 0.0152, 0.6556, 0.9199], ["O", 0.9854, 0.4498, 0.737], ["O", 0.8309, 0.2038, 0.6316], ["Al", 0.5982, 0.523, 0.8272], ["O", 0.9201, 0.2688, 0.7817], ["Al", 0.2784, 0.9767, 0.8057], ["Y", 0.312, 0.3778, 0.7216], ["O", 0.7379, 0.4076, 0.9291], ["Al", 0.5003, 0.1925, 0.8466], ["Al", 0.9976, 0.1172, 0.8327], ["O", 0.829, 0.672, 0.63], ["Al", 0.5406, 0.6902, 0.8882], ["N", 0.85, 0.1775, 0.9613], ["Al", 0.4091, 0.6885, 0.7185], ["Al", 0.8268, 0.0164, 0.9482], ["Al", 0.1012, 0.3669, 0.7896], ["Al", 0.1529, 0.695, 0.7953], ["O", 0.6987, 0.5314, 0.797], ["O", 0.6469, 0.1696, 0.8545], ["O", 0.7372, 0.569, 0.7421], ["O", 0.5393, 0.0284, 0.6318], ["Al", 0.9911, 0.3365, 0.646], ["O", 0.8801, 0.5603, 0.8728], ["O", 0.002, 0.812, 0.7323], ["Y", 0.824, 0.5359, 0.6626], ["O", 0.7037, 0.7767, 0.7816], ["Y", 0.8514, 0.2022, 0.8792], ["Y", 0.2667, 0.9675, 0.7227], ["Y", 0.4856, 0.2897, 0.663], ["Al", 0.6013, 0.2297, 0.9341], ["Al", 0.9553, 0.8781, 0.7024], ["O", 0.1971, 0.6278, 0.8818], ["O", 0.4731, 0.7606, 0.9144], ["Al", 0.8442, 0.2975, 0.7518], ["O", 0.3424, 0.6821, 0.6367], ["N", 0.2506, 0.5477, 0.697], ["Al", 0.2278, 0.964, 0.6542], ["O", 0.4033, 0.5084, 0.8859], ["O", 0.3328, 0.9297, 0.6767], ["O", 0.0102, 0.8934, 0.8893], ["O", 0.9383, 0.9361, 0.8253], ["O", 0.2683, 0.1637, 0.7346], ["Al", 0.6748, 0.1677, 0.6522], ["Y", 0.3409, 0.379, 0.9261], ["Al", 0.0104, 0.5187, 0.8849], ["O", 0.2947, 0.1231, 0.6357], ["O", 0.9782, 0.3805, 0.9119], ["Al", 0.8576, 0.1276, 0.6995]]}, "structure_after_r2scan": {"lattice_angstrom": [[9.567, 5.524, 0.0], [-9.567, 5.524, 0.0], [0.0, 0.0, 47.142]], "sites_fractional": [["Ga", 0.9975, 0.4969, 0.5956], ["Ga", 0.1635, 0.8264, 0.5968], ["Ga", 0.9958, 0.9945, 0.5958], ["Ga", 0.1625, 0.3287, 0.5953], ["Ga", 0.3328, 0.6655, 0.5968], ["Ga", 0.325, 0.1568, 0.596], ["Ga", 0.4998, 0.4919, 0.5962], ["Ga", 0.6687, 0.826, 0.5926], ["Ga", 0.5019, 0.9996, 0.5942], ["Ga", 0.6659, 0.3284, 0.5955], ["Ga", 0.8334, 0.6627, 0.5919], ["Ga", 0.8306, 0.165, 0.5932], ["N", 0.166, 0.6627, 0.5826], ["N", 0.3311, 0.9935, 0.5824], ["N", 0.1626, 0.1608, 0.5819], ["N", 0.334, 0.4989, 0.5827], ["N", 0.5003, 0.8299, 0.5821], ["N", 0.4956, 0.323, 0.5824], ["N", 0.6631, 0.6574, 0.5802], ["N", 0.8323, 0.9981, 0.5812], ["N", 0.6651, 0.1651, 0.5802], ["N", 0.8311, 0.494, 0.5812], ["N", 0.0022, 0.8323, 0.5811], ["N", 0.9977, 0.3319, 0.5806], ["Ga", 0.1667, 0.6663, 0.5407], ["Ga", 0.3327, 0.9992, 0.5406], ["Ga", 0.1662, 0.166, 0.5405], ["Ga", 0.3337, 0.5002, 0.541], ["Ga", 0.4994, 0.8326, 0.5403], ["Ga", 0.4993, 0.3318, 0.5407], ["Ga", 0.6655, 0.6646, 0.5394], ["Ga", 0.834, 0.0004, 0.5398], ["Ga", 0.6665, 0.167, 0.5395], ["Ga", 0.8331, 0.4984, 0.5399], ["Ga", 0.0014, 0.8342, 0.5401], ["Ga", 0.0002, 0.3338, 0.5399], ["N", 0.0, 0.5, 0.5265], ["N", 0.1667, 0.8333, 0.5265], ["N", 0.0, 0.0, 0.5265], ["N", 0.1667, 0.3333, 0.5265], ["N", 0.3333, 0.6667, 0.5265], ["N", 0.3333, 0.1667, 0.5265], ["N", 0.5, 0.5, 0.5265], ["N", 0.6667, 0.8333, 0.5265], ["N", 0.5, 0.0, 0.5265], ["N", 0.6667, 0.3333, 0.5265], ["N", 0.8333, 0.6667, 0.5265], ["N", 0.8333, 0.1667, 0.5265], ["Ga", 0.0, 0.5, 0.485], ["Ga", 0.1667, 0.8333, 0.485], ["Ga", 0.0, 0.0, 0.485], ["Ga", 0.1667, 0.3333, 0.485], ["Ga", 0.3333, 0.6667, 0.485], ["Ga", 0.3333, 0.1667, 0.485], ["Ga", 0.5, 0.5, 0.485], ["Ga", 0.6667, 0.8333, 0.485], ["Ga", 0.5, 0.0, 0.485], ["Ga", 0.6667, 0.3333, 0.485], ["Ga", 0.8333, 0.6667, 0.485], ["Ga", 0.8333, 0.1667, 0.485], ["N", 0.1667, 0.6667, 0.4714], ["N", 0.3333, 1.0, 0.4714], ["N", 0.1667, 0.1667, 0.4714], ["N", 0.3333, 0.5, 0.4714], ["N", 0.5, 0.8333, 0.4714], ["N", 0.5, 0.3333, 0.4714], ["N", 0.6667, 0.6667, 0.4714], ["N", 0.8333, 1.0, 0.4714], ["N", 0.6667, 0.1667, 0.4714], ["N", 0.8333, 0.5, 0.4714], ["N", 0.0, 0.8333, 0.4714], ["N", 1.0, 0.3333, 0.4714], ["Ga", 0.1667, 0.6667, 0.4299], ["Ga", 0.3333, 1.0, 0.4299], ["Ga", 0.1667, 0.1667, 0.4299], ["Ga", 0.3333, 0.5, 0.4299], ["Ga", 0.5, 0.8333, 0.4299], ["Ga", 0.5, 0.3333, 0.4299], ["Ga", 0.6667, 0.6667, 0.4299], ["Ga", 0.8333, 1.0, 0.4299], ["Ga", 0.6667, 0.1667, 0.4299], ["Ga", 0.8333, 0.5, 0.4299], ["Ga", 0.0, 0.8333, 0.4299], ["Ga", 1.0, 0.3333, 0.4299], ["N", 0.0, 0.5, 0.4163], ["N", 0.1667, 0.8333, 0.4163], ["N", 0.0, 0.0, 0.4163], ["N", 0.1667, 0.3333, 0.4163], ["N", 0.3333, 0.6667, 0.4163], ["N", 0.3333, 0.1667, 0.4163], ["N", 0.5, 0.5, 0.4163], ["N", 0.6667, 0.8333, 0.4163], ["N", 0.5, 0.0, 0.4163], ["N", 0.6667, 0.3333, 0.4163], ["N", 0.8333, 0.6667, 0.4163], ["N", 0.8333, 0.1667, 0.4163], ["Ga", 0.0, 0.5, 0.3748], ["Ga", 0.1667, 0.8333, 0.3748], ["Ga", 0.0, 0.0, 0.3748], ["Ga", 0.1667, 0.3333, 0.3748], ["Ga", 0.3333, 0.6667, 0.3748], ["Ga", 0.3333, 0.1667, 0.3748], ["Ga", 0.5, 0.5, 0.3748], ["Ga", 0.6667, 0.8333, 0.3748], ["Ga", 0.5, 0.0, 0.3748], ["Ga", 0.6667, 0.3333, 0.3748], ["Ga", 0.8333, 0.6667, 0.3748], ["Ga", 0.8333, 0.1667, 0.3748], ["N", 0.1667, 0.6667, 0.3612], ["N", 0.3333, 1.0, 0.3612], ["N", 0.1667, 0.1667, 0.3612], ["N", 0.3333, 0.5, 0.3612], ["N", 0.5, 0.8333, 0.3612], ["N", 0.5, 0.3333, 0.3612], ["N", 0.6667, 0.6667, 0.3612], ["N", 0.8333, 1.0, 0.3612], ["N", 0.6667, 0.1667, 0.3612], ["N", 0.8333, 0.5, 0.3612], ["N", 0.0, 0.8333, 0.3612], ["N", 1.0, 0.3333, 0.3612], ["H", 0.3333, 1.0, 0.3396], ["H", 0.1667, 0.1667, 0.3396], ["H", 0.3333, 0.5, 0.3396], ["H", 0.5, 0.8333, 0.3396], ["H", 0.6667, 0.6667, 0.3396], ["H", 0.6667, 0.1667, 0.3396], ["H", 0.8333, 0.5, 0.3396], ["H", 0.0, 0.8333, 0.3396], ["H", 1.0, 0.3333, 0.3396], ["Ga", 0.9972, 0.4971, 0.0031], ["Ga", 0.1661, 0.836, 0.0082], ["Ga", 0.9994, 0.0016, 0.9982], ["Ga", 0.1719, 0.3409, 0.9964], ["Ga", 0.3344, 0.675, 0.0008], ["Ga", 0.3588, 0.1747, 0.9972], ["Ga", 0.4994, 0.513, 0.9953], ["Ga", 0.6714, 0.8436, 0.0008], ["Ga", 0.5105, 0.0238, 0.9981], ["Ga", 0.6535, 0.32, 0.0001], ["Ga", 0.8272, 0.6623, 0.001], ["Ga", 0.8395, 0.1741, 0.0004], ["N", 0.1642, 0.668, 0.0145], ["N", 0.3344, 0.0017, 0.014], ["N", 0.1766, 0.1697, 0.0087], ["N", 0.332, 0.5062, 0.0131], ["N", 0.5036, 0.8471, 0.0127], ["N", 0.5021, 0.3485, 0.0134], ["N", 0.6667, 0.6735, 0.0132], ["N", 0.8389, 0.0053, 0.0144], ["N", 0.6757, 0.1708, 0.0162], ["N", 0.8264, 0.4934, 0.0136], ["N", 0.9976, 0.8341, 0.0135], ["N", 0.0091, 0.3373, 0.0146], ["Ga", 0.1669, 0.665, 0.0563], ["Ga", 0.3362, 0.0028, 0.0558], ["Ga", 0.1689, 0.1681, 0.0529], ["Ga", 0.3331, 0.4995, 0.0541], ["Ga", 0.5013, 0.8364, 0.0543], ["Ga", 0.5004, 0.3367, 0.0544], ["Ga", 0.6648, 0.6665, 0.0544], ["Ga", 0.8336, 0.0008, 0.0551], ["Ga", 0.6683, 0.1671, 0.056], ["Ga", 0.8309, 0.4977, 0.055], ["Ga", 0.9973, 0.8338, 0.0557], ["Ga", 0.0015, 0.3324, 0.0552], ["N", 0.0, 0.5, 0.0687], ["N", 0.1667, 0.8333, 0.0687], ["N", 0.0, 0.0, 0.0687], ["N", 0.1667, 0.3333, 0.0687], ["N", 0.3333, 0.6667, 0.0687], ["N", 0.3333, 0.1667, 0.0687], ["N", 0.5, 0.5, 0.0687], ["N", 0.6667, 0.8333, 0.0687], ["N", 0.5, 0.0, 0.0687], ["N", 0.6667, 0.3333, 0.0687], ["N", 0.8333, 0.6667, 0.0687], ["N", 0.8333, 0.1667, 0.0687], ["Ga", 0.0, 0.5, 0.1102], ["Ga", 0.1667, 0.8333, 0.1102], ["Ga", 0.0, 0.0, 0.1102], ["Ga", 0.1667, 0.3333, 0.1102], ["Ga", 0.3333, 0.6667, 0.1102], ["Ga", 0.3333, 0.1667, 0.1102], ["Ga", 0.5, 0.5, 0.1102], ["Ga", 0.6667, 0.8333, 0.1102], ["Ga", 0.5, 0.0, 0.1102], ["Ga", 0.6667, 0.3333, 0.1102], ["Ga", 0.8333, 0.6667, 0.1102], ["Ga", 0.8333, 0.1667, 0.1102], ["N", 0.1667, 0.6667, 0.1238], ["N", 0.3333, 1.0, 0.1238], ["N", 0.1667, 0.1667, 0.1238], ["N", 0.3333, 0.5, 0.1238], ["N", 0.5, 0.8333, 0.1238], ["N", 0.5, 0.3333, 0.1238], ["N", 0.6667, 0.6667, 0.1238], ["N", 0.8333, 1.0, 0.1238], ["N", 0.6667, 0.1667, 0.1238], ["N", 0.8333, 0.5, 0.1238], ["N", 0.0, 0.8333, 0.1238], ["N", 1.0, 0.3333, 0.1238], ["Ga", 0.1667, 0.6667, 0.1653], ["Ga", 0.3333, 1.0, 0.1653], ["Ga", 0.1667, 0.1667, 0.1653], ["Ga", 0.3333, 0.5, 0.1653], ["Ga", 0.5, 0.8333, 0.1653], ["Ga", 0.5, 0.3333, 0.1653], ["Ga", 0.6667, 0.6667, 0.1653], ["Ga", 0.8333, 1.0, 0.1653], ["Ga", 0.6667, 0.1667, 0.1653], ["Ga", 0.8333, 0.5, 0.1653], ["Ga", 0.0, 0.8333, 0.1653], ["Ga", 1.0, 0.3333, 0.1653], ["N", 0.0, 0.5, 0.1789], ["N", 0.1667, 0.8333, 0.1789], ["N", 0.0, 0.0, 0.1789], ["N", 0.1667, 0.3333, 0.1789], ["N", 0.3333, 0.6667, 0.1789], ["N", 0.3333, 0.1667, 0.1789], ["N", 0.5, 0.5, 0.1789], ["N", 0.6667, 0.8333, 0.1789], ["N", 0.5, 0.0, 0.1789], ["N", 0.6667, 0.3333, 0.1789], ["N", 0.8333, 0.6667, 0.1789], ["N", 0.8333, 0.1667, 0.1789], ["Ga", 0.0, 0.5, 0.2204], ["Ga", 0.1667, 0.8333, 0.2204], ["Ga", 0.0, 0.0, 0.2204], ["Ga", 0.1667, 0.3333, 0.2204], ["Ga", 0.3333, 0.6667, 0.2204], ["Ga", 0.3333, 0.1667, 0.2204], ["Ga", 0.5, 0.5, 0.2204], ["Ga", 0.6667, 0.8333, 0.2204], ["Ga", 0.5, 0.0, 0.2204], ["Ga", 0.6667, 0.3333, 0.2204], ["Ga", 0.8333, 0.6667, 0.2204], ["Ga", 0.8333, 0.1667, 0.2204], ["N", 0.1667, 0.6667, 0.2339], ["N", 0.3333, 1.0, 0.2339], ["N", 0.1667, 0.1667, 0.2339], ["N", 0.3333, 0.5, 0.2339], ["N", 0.5, 0.8333, 0.2339], ["N", 0.5, 0.3333, 0.2339], ["N", 0.6667, 0.6667, 0.2339], ["N", 0.8333, 1.0, 0.2339], ["N", 0.6667, 0.1667, 0.2339], ["N", 0.8333, 0.5, 0.2339], ["N", 0.0, 0.8333, 0.2339], ["N", 1.0, 0.3333, 0.2339], ["H", 0.3333, 1.0, 0.2556], ["H", 0.1667, 0.1667, 0.2556], ["H", 0.3333, 0.5, 0.2556], ["H", 0.5, 0.8333, 0.2556], ["H", 0.6667, 0.6667, 0.2556], ["H", 0.6667, 0.1667, 0.2556], ["H", 0.8333, 0.5, 0.2556], ["H", 0.0, 0.8333, 0.2556], ["H", 1.0, 0.3333, 0.2556], ["O", 0.1048, 0.9597, 0.683], ["O", 0.0019, 0.5847, 0.692], ["Al", 0.992, 0.3384, 0.9465], ["Y", 0.9564, 0.7743, 0.8517], ["Y", 0.3254, 0.483, 0.6561], ["O", 0.9362, 0.0337, 0.7041], ["Al", 0.0537, 0.455, 0.7032], ["O", 0.4579, 0.3662, 0.766], ["N", 0.5028, 0.5859, 0.7208], ["O", 0.9437, 0.9617, 0.9607], ["O", 0.5901, 0.9541, 0.7938], ["N", 0.1375, 0.3234, 0.6342], ["Al", 0.2784, 0.2277, 0.7719], ["Al", 0.0377, 0.0645, 0.8963], ["O", 0.697, 0.3005, 0.7688], ["O", 0.4558, 0.1068, 0.8148], ["Y", 0.8598, 0.7325, 0.7743], ["O", 0.9962, 0.3903, 0.8562], ["Y", 0.2306, 0.4763, 0.848], ["O", 0.139, 0.813, 0.8229], ["Al", 0.8914, 0.5407, 0.9446], ["O", 0.7031, 0.0424, 0.6785], ["O", 0.2154, 0.0845, 0.7938], ["O", 0.1715, 0.5508, 0.8042], ["Y", 0.4991, 0.9643, 0.8856], ["O", 0.8317, 0.6402, 0.9631], ["Al", 0.8262, 0.8016, 0.648], ["O", 0.0126, 0.6536, 0.7727], ["O", 0.487, 0.46, 0.6346], ["O", 0.2011, 0.145, 0.9136], ["Y", 0.2263, 0.7303, 0.6773], ["O", 0.6779, 0.6749, 0.9046], ["Al", 0.328, 0.0982, 0.9048], ["Al", 0.4982, 0.7136, 0.9485], ["N", 0.5213, 0.1766, 0.9712], ["O", 0.7576, 0.1512, 0.7283], ["O", 0.3722, 0.0772, 0.8702], ["O", 0.2976, 0.8638, 0.7824], ["Al", 0.6652, 0.5969, 0.709], ["O", 0.6689, 0.316, 0.6356], ["O", 0.6849, 0.8063, 0.6314], ["Al", 0.4593, 0.8973, 0.7674], ["O", 0.4707, 0.8348, 0.6977], ["O", 0.3456, 0.7138, 0.9628], ["O", 0.0434, 0.1666, 0.8685], ["O", 0.9683, 0.9672, 0.6351], ["Al", 0.6381, 0.4189, 0.7666], ["Y", 0.6975, 0.8589, 0.8246], ["O", 0.1228, 0.2841, 0.8189], ["N", 0.8002, 0.7388, 0.6848], ["O", 0.9935, 0.4868, 0.9638], ["O", 0.2181, 0.3587, 0.7665], ["O", 0.1678, 0.819, 0.6361], ["O", 0.4516, 0.5464, 0.8204], ["O", 0.4174, 0.7304, 0.7551], ["O", 0.5674, 0.8232, 0.8634], ["O", 0.8242, 0.093, 0.8338], ["Al", 0.5799, 0.0488, 0.7078], ["O", 0.4755, 0.2665, 0.9152], ["O", 0.665, 0.8601, 0.9602], ["O", 0.6448, 0.1271, 0.912], ["O", 0.9834, 0.4845, 0.6352], ["Y", 0.6715, 0.4821, 0.8887], ["O", 0.5546, 0.3721, 0.8493], ["O", 0.4738, 0.0099, 0.7386], ["O", 0.3308, 0.9475, 0.9175], ["Y", 0.2315, 0.7268, 0.9242], ["Y", 0.088, 0.1454, 0.6661], ["Y", 0.6998, 0.1644, 0.8078], ["Y", 0.8789, 0.7926, 0.9279], ["O", 0.1978, 0.7541, 0.7238], ["O", 0.8752, 0.0307, 0.912], ["Al", 0.0231, 0.6482, 0.7341], ["Y", 0.5531, 0.8532, 0.6555], ["Y", 0.4887, 0.5946, 0.7741], ["O", 0.3005, 0.2975, 0.6804], ["O", 0.1562, 0.3518, 0.9563], ["N", 0.979, 0.2908, 0.6838], ["N", 0.4785, 0.5407, 0.9568], ["O", 0.7208, 0.667, 0.8469], ["O", 0.5916, 0.1815, 0.6837], ["O", 0.6377, 0.4531, 0.688], ["O", 0.0157, 0.6843, 0.9253], ["O", 0.9722, 0.453, 0.7358], ["O", 0.827, 0.1907, 0.6323], ["Al", 0.5948, 0.5207, 0.8279], ["O", 0.9185, 0.2752, 0.7815], ["Al", 0.2793, 0.9808, 0.8067], ["Y", 0.3082, 0.3764, 0.7223], ["O", 0.7396, 0.4095, 0.9289], ["Al", 0.501, 0.1932, 0.8473], ["Al", 0.998, 0.1177, 0.8325], ["O", 0.8401, 0.6693, 0.6304], ["Al", 0.537, 0.6904, 0.8884], ["N", 0.8476, 0.1811, 0.9613], ["Al", 0.4072, 0.6824, 0.7188], ["Al", 0.824, 0.0203, 0.9478], ["Al", 0.0977, 0.3717, 0.7901], ["Al", 0.1529, 0.6998, 0.796], ["O", 0.6894, 0.5251, 0.7972], ["O", 0.6477, 0.171, 0.855], ["O", 0.7348, 0.5634, 0.7421], ["O", 0.5382, 0.0153, 0.6327], ["Al", 0.9851, 0.3322, 0.6459], ["O", 0.887, 0.5644, 0.8746], ["O", 0.9917, 0.8109, 0.7334], ["Y", 0.8275, 0.529, 0.6628], ["O", 0.6926, 0.7677, 0.7832], ["Y", 0.848, 0.198, 0.8784], ["Y", 0.2585, 0.9726, 0.7258], ["Y", 0.4832, 0.2858, 0.6636], ["Al", 0.602, 0.2319, 0.934], ["Al", 0.9468, 0.8788, 0.7036], ["O", 0.1924, 0.6284, 0.8821], ["O", 0.4699, 0.7618, 0.9144], ["Al", 0.8372, 0.2993, 0.7518], ["O", 0.3506, 0.6822, 0.6373], ["N", 0.2459, 0.543, 0.6988], ["Al", 0.2217, 0.9696, 0.6559], ["O", 0.3968, 0.5096, 0.8859], ["O", 0.3329, 0.9646, 0.6816], ["O", 0.0048, 0.895, 0.8896], ["O", 0.9364, 0.9353, 0.8256], ["O", 0.2512, 0.1614, 0.7368], ["Al", 0.6719, 0.1611, 0.6521], ["Y", 0.3397, 0.3818, 0.9258], ["Al", 0.0104, 0.5098, 0.8822], ["O", 0.2913, 0.1239, 0.6357], ["O", 0.9779, 0.3853, 0.9113], ["Al", 0.852, 0.1295, 0.7009]]}, "definitions": "The barrier for holes is the channel's valence edge less the insulator's, and that for electrons is the insulator's conduction edge less the channel's. By our own rule, the glass's valence edge passes over one filled level for every 20 anions, which in oxides usually puts it 0.2 to 0.7 eV under the highest, and with nitrogen can put it further. Its conduction edge passes over up to as many empty levels that are spread over fewer than ten atoms.", "run_times": ["r²SCAN and HSE06 on the channel's crystal (4 atoms): 11 s on 16 vCPUs (Intel Xeon).", "melt, quench and vibrations of the glass with PET-MAD, 6 runs (114 atoms): 3,074 to 3,183 s each on 4 vCPUs (AMD EPYC).", "r²SCAN relaxation of the glass in the DFT code, 6 runs (114 atoms): 112 to 227 s each on 16 vCPUs (AMD EPYC).", "levels of the glass in the DFT code, once with HSE06 and twice with dielectric-dependent PBE0, 6 runs (114 atoms): 201 to 405 s each on 16 vCPUs (AMD EPYC, Intel Xeon).", "melt and quench of the insulator on the channel with PET-MAD, 10 runs (298 atoms): 1,437 to 3,565 s each on 16 vCPUs (AMD EPYC).", "r²SCAN relaxation of the stack in the DFT code, 10 runs (388 atoms): 409 to 1,476 s each on 16 vCPUs (AMD EPYC, Intel Xeon)."]}